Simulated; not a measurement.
{"material": "amorphous Hf₇₉Al₁₅La₆ oxide", "family": "amorphous high-κ oxides", "design": {"base": "Hf", "second": "Al", "second_percent": 15, "third": "La", "third_percent": 6, "fourth": null, "fourth_percent": 0, "nitrogen": 0}, "nominal_atomic_percent": {"Al": 5.18, "Hf": 27.29, "La": 2.07, "O": 65.46}, "method": "One cell of this glass, which learned potentials quenched from the melt and DFT then relaxed. One cell's values scatter about the glass's. Springs kept the hot anions from pairing. So fast a quench leaves more disorder than a real glass has, and the composition may really crystallise or unmix. VASP then calculated the cells in r²SCAN+rVV10 at one k-point, without spin. A cell counts as relaxed if no force is over 0.15 eV/Å. A learned potential proposes how the ions follow a strain or a field, and directions in which it slides are pinned. That can leave one cell's modulus a fifth too high. The moduli are Voigt's averages, an upper bound. Neighbours are counted within 1.32 times the cation's usual distance to its three nearest anions, and their means are over the cations. The mean bond length averages each kind of bond's median. The formation energy is from the elements' crystals and molecules, whose runs had their own cutoff and k-meshes, with no correction. The electrons' responses are plain r²SCAN's. The spectrum is of independent electrons on a finer mesh, with the empty bands raised by HSE06's shift. Tauc's line is fitted where α is 30,000 to 200,000 per cm, and no gap is given where it ends well below the cells' lowest transitions. The index is at 633 nm, from ε∞ in a finite field, with that spectrum's dispersion.", "check_against_measurements": {"summary": "Against measurements on dense films and bulk glasses of oxides and oxynitrides, this method's mean error, and its root-mean-square error in a change, were: density 1% low and 5% (45 cases); Young's modulus 18% low and 21% (29 cases); index 1% high and 3% (34 cases); dielectric constant κ 3% low and 37% (76 cases); Tauc gap 13% low and 23% (31 cases, and 1 with no value). Over amorphous materials of all sorts, they were 1% high and 2% for 50 bond lengths, and 1% high and 13% for 53 coordination numbers. No formation energy or thermal conductivity was compared.", "properties": {"density": {"bar": "met", "least_change_taken_as_resolved": "12%"}, "Young's modulus": {"bar": "missed, with an error in a change of 21% (23% among films), against a bar of 11% and 64% for predicting no change", "least_change_taken_as_resolved": "26%"}, "refractive index": {"bar": "missed, with an error in a change of 4.1% among films, against a bar of 3.5% and 19% for predicting no change", "least_change_taken_as_resolved": "7%"}, "dielectric constant κ": {"bar": "missed, with an error in a change of 37% (45% among films), against a bar of 15% and 90% for predicting no change", "least_change_taken_as_resolved": "57%"}, "Tauc gap": {"bar": "missed, with an error in a change of 23%, against a bar of 9% and 39% for predicting no change", "least_change_taken_as_resolved": "26%"}, "mean bond length": {"bar": "missed, with an error in a change of 2.7% among films, against a bar of 2% and 22% for predicting no change", "least_change_taken_as_resolved": "4%"}, "mean coordination number": {"bar": "missed, with an error in a change of 13% (15% among films), against a bar of 10% and 69% for predicting no change", "least_change_taken_as_resolved": "17%"}}}, "atoms_in_the_cell": {"Al": 6, "Hf": 27, "La": 2, "O": 66}, "density_g_per_cm3": 8.317, "youngs_modulus_gpa": 137.115, "mean_coordination": 6.2, "mean_bond_length_angstrom": 2.105, "formation_energy_ev_per_atom": -3.67, "static_dielectric_constant": 17.831, "refractive_index": 2.014, "tauc_gap_ev": 5.633, "bulk_modulus_gpa": 113.928, "shear_modulus_gpa": 52.76, "electronic_dielectric_constant": 3.948, "hse06_gap_between_levels_at_gamma_ev": 5.299, "failures": [], "structure_from_the_learned_potential": {"cubic_cell_side_angstrom": 10.818, "positions_angstrom": {"Al": [[4.549, 1.355, 8.712], [3.308, 1.653, 5.922], [6.764, 10.185, 9.825], [1.979, 9.812, 2.475], [8.734, 5.391, 10.652], [6.074, 10.769, 4.743]], "Hf": [[9.923, 2.931, 8.231], [1.544, 4.765, 6.798], [0.268, 0.626, 0.374], [4.628, 6.307, 4.812], [3.467, 10.058, 10.614], [1.394, 6.808, 4.167], [9.538, 8.554, 9.455], [9.961, 9.699, 3.595], [6.507, 5.009, 2.375], [8.127, 2.046, 2.642], [7.578, 7.688, 4.253], [0.186, 3.511, 2.038], [8.592, 0.083, 7.057], [1.259, 10.793, 8.138], [6.899, 9.939, 1.888], [7.219, 2.451, 10.18], [3.078, 4.022, 3.234], [7.014, 6.044, 7.084], [0.42, 2.07, 5.171], [4.109, 1.135, 2.492], [9.077, 4.594, 4.785], [2.218, 7.454, 8.742], [2.902, 9.569, 5.445], [5.673, 6.982, 10.487], [9.781, 6.749, 2.112], [9.924, 7.764, 6.582], [2.704, 6.769, 1.192]], "La": [[2.636, 3.814, 10.326], [6.006, 3.039, 5.633]], "O": [[7.212, 0.771, 5.78], [2.421, 0.404, 1.163], [3.902, 2.271, 4.362], [9.421, 7.044, 10.807], [8.086, 1.662, 8.493], [10.297, 9.702, 7.584], [1.46, 2.724, 3.482], [5.019, 4.51, 3.677], [8.664, 9.205, 5.555], [1.06, 2.58, 0.482], [5.161, 10.611, 9.282], [0.298, 10.161, 2.033], [1.905, 6.185, 10.309], [2.896, 0.944, 9.18], [10.041, 7.696, 4.08], [0.066, 1.327, 9.193], [0.627, 6.53, 6.072], [3.238, 7.632, 5.317], [8.383, 8.429, 2.374], [3.862, 2.899, 1.671], [7.872, 9.738, 8.578], [8.214, 5.881, 3.216], [8.446, 0.08, 2.84], [5.942, 6.81, 3.269], [7.446, 3.648, 3.819], [7.879, 4.212, 6.549], [4.548, 5.807, 0.832], [10.754, 5.255, 3.595], [10.469, 3.88, 6.166], [4.502, 2.031, 7.137], [4.566, 10.683, 5.631], [9.729, 2.795, 3.776], [8.594, 6.435, 5.656], [6.116, 1.058, 3.227], [8.564, 7.26, 7.998], [2.018, 2.861, 6.291], [5.334, 5.11, 6.291], [2.828, 5.844, 7.847], [2.578, 5.071, 5.029], [2.917, 8.745, 1.419], [6.655, 8.768, 0.104], [6.354, 9.346, 3.774], [8.613, 4.005, 9.568], [6.098, 6.176, 8.831], [0.229, 7.534, 8.475], [7.231, 0.596, 0.248], [3.052, 10.643, 3.6], [9.689, 10.076, 10.635], [1.942, 0.49, 6.18], [10.592, 0.307, 4.668], [6.199, 7.412, 5.782], [5.357, 2.605, 9.663], [0.88, 7.204, 2.103], [10.057, 1.483, 6.809], [1.898, 4.677, 1.657], [3.167, 6.306, 3.126], [9.67, 1.94, 1.315], [3.892, 8.056, 9.966], [7.162, 5.824, 0.568], [2.391, 9.143, 7.446], [9.718, 4.863, 1.199], [4.946, 10.514, 1.278], [7.109, 3.212, 1.29], [1.492, 9.734, 9.889], [1.394, 8.924, 4.089], [0.757, 3.991, 8.593]]}}, "structure_relaxed_by_dft": {"cubic_cell_side_angstrom": 10.803, "positions_angstrom": {"Al": [[4.579, 1.297, 8.689], [3.259, 1.662, 5.926], [6.844, 10.189, 9.754], [1.978, 9.811, 2.486], [8.725, 5.436, 10.635], [6.113, 10.751, 4.724]], "Hf": [[9.484, 3.31, 7.882], [1.497, 4.761, 6.811], [0.178, 0.658, 0.44], [4.602, 6.252, 4.824], [3.503, 9.993, 10.613], [1.405, 6.83, 4.165], [9.573, 8.573, 9.425], [9.925, 9.7, 3.68], [6.425, 5.037, 2.326], [8.064, 2.072, 2.633], [7.533, 7.68, 4.251], [0.159, 3.519, 2.031], [8.756, 0.13, 6.926], [1.329, 10.713, 8.166], [6.982, 9.922, 1.826], [7.2, 2.475, 10.157], [3.043, 3.991, 3.249], [6.992, 6.061, 7.097], [0.374, 2.047, 5.212], [4.127, 1.109, 2.472], [9.079, 4.649, 4.637], [2.213, 7.459, 8.755], [2.948, 9.549, 5.439], [5.71, 6.996, 10.492], [9.786, 6.78, 2.08], [9.899, 7.722, 6.566], [2.742, 6.745, 1.205]], "La": [[2.621, 3.763, 10.333], [5.992, 2.986, 5.594]], "O": [[7.269, 0.795, 5.734], [2.428, 0.36, 1.136], [3.869, 2.252, 4.367], [9.453, 7.056, 10.774], [8.045, 1.767, 8.423], [10.354, 9.633, 7.503], [1.409, 2.711, 3.512], [4.991, 4.475, 3.685], [8.605, 9.125, 5.547], [1.045, 2.57, 0.498], [5.216, 10.549, 9.252], [0.31, 10.304, 2.206], [1.964, 6.129, 10.305], [2.945, 0.849, 9.172], [10.044, 7.673, 4.087], [0.166, 0.99, 9.3], [0.598, 6.486, 6.026], [3.209, 7.604, 5.232], [8.419, 8.444, 2.402], [3.826, 2.876, 1.662], [8.008, 9.825, 8.527], [8.189, 5.922, 3.157], [8.462, 0.115, 2.827], [5.896, 6.802, 3.304], [7.422, 3.697, 3.812], [7.987, 4.178, 6.655], [4.638, 5.789, 0.922], [10.727, 5.259, 3.518], [10.462, 3.91, 5.966], [4.479, 2.005, 7.124], [4.617, 10.64, 5.624], [9.687, 2.769, 3.742], [8.536, 6.391, 5.636], [6.116, 1.115, 3.249], [8.533, 7.252, 8.0], [1.975, 2.841, 6.343], [5.398, 5.053, 6.282], [2.81, 5.804, 7.839], [2.57, 5.041, 5.037], [2.93, 8.719, 1.469], [6.756, 8.759, 0.042], [6.383, 9.358, 3.72], [8.423, 4.117, 9.54], [6.061, 6.181, 8.825], [0.235, 7.464, 8.423], [7.263, 0.61, 0.22], [3.087, 10.613, 3.588], [9.687, 9.936, 10.792], [1.906, 0.465, 6.114], [10.202, 0.301, 4.997], [6.154, 7.406, 5.807], [5.322, 2.569, 9.665], [0.909, 7.234, 2.107], [10.136, 1.633, 6.984], [1.884, 4.671, 1.656], [3.157, 6.242, 3.125], [9.581, 2.001, 1.263], [3.935, 7.986, 10.03], [7.198, 5.903, 0.603], [2.48, 9.059, 7.385], [9.706, 4.873, 1.176], [4.997, 10.474, 1.276], [7.046, 3.25, 1.28], [1.627, 9.441, 9.793], [1.345, 8.968, 4.143], [0.437, 4.082, 8.469]]}}, "run_times": ["melt and quench on the learned potential PET-MAD-S 1.6 (with VASP's single points, to correct its pressure), 6 runs (99 to 101 atoms): 4,945 to 6,942 s each on 4 vCPUs (AMD EPYC).", "r²SCAN+rVV10 relaxation in VASP, 6 runs (99 to 101 atoms): 464 to 2,677 s each on 16 vCPUs (AMD EPYC, Intel Xeon).", "r²SCAN response to a field in VASP, 4 runs (99 to 101 atoms): 1,225 to 2,979 s each on 16 vCPUs (AMD EPYC, Intel Xeon).", "r²SCAN+rVV10 force constants in VASP, 4 runs (99 to 101 atoms): 698 to 1,375 s each on 16 vCPUs (AMD EPYC, Intel Xeon).", "r²SCAN+rVV10 elastic constants in VASP, 6 runs (99 to 101 atoms): 1,006 to 2,261 s each on 16 vCPUs (AMD EPYC, Intel Xeon).", "HSE06 levels in VASP, 4 runs (99 to 101 atoms): 213 to 366 s each on 16 vCPUs (AMD EPYC, Intel Xeon).", "r²SCAN optical spectrum in VASP, 4 runs (99 to 101 atoms): 572 to 962 s each on 16 vCPUs (AMD EPYC, Intel Xeon).", "r²SCAN response to a field in VASP (again, by damped steps, as the Born charges had missed their sum rule) (101 atoms): 3,316 s on 16 vCPUs (AMD EPYC)."]}